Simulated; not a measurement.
{"formula": "Ca2MgAu2Ga3", "space_group": "Cm", "property": "plasma frequency and Fermi velocity", "method": {"name": "r²SCAN", "program": "The DFT code and BoltzTraP2 26.3.1", "known_error": "In our tests on 28 metals, its plasma frequencies missed the measured ones by 13% in the median and were mostly too high, most of all in the magnets Fe and FeSn, at 1.7 and 2.6 times the measured."}, "notes": ["BoltzTraP2 interpolated the bands from 2527 irreducible k-points. The sums over the Fermi surface are at 300 K, without spin–orbit coupling. The plasma frequency is Drude's, unscreened. All electrons are taken to have one mean free path λ, which isn't calculated. Correlations that make electrons heavier are left out."], "values": {"plasma_frequency_eV": 4.32, "rms_fermi_velocity_1e5_m_per_s": 5.98, "resistivity_times_mean_free_path_1e-16_ohm_m2": 17.4, "lowest_plasma_frequency_eV": 3.68, "highest_plasma_frequency_eV": 4.91, "resistivity_times_mean_free_path_along_best_axis_1e-16_ohm_m2": 13.7, "resistivity_times_mean_free_path_along_worst_axis_1e-16_ohm_m2": 25.2}, "structure": {"cell": {"a": 10.337, "b": 4.435, "c": 7.155, "beta": 92.19}, "sites": [["Ca", "2a", 0, 0, 0], ["Ca", "2a", 0.1573, 0, 0.5242], ["Mg", "2a", 0.4345, 0, 0.3197], ["Au", "2a", 0.2877, 0, -0.0012], ["Au", "2a", 0.8682, 0, 0.5328], ["Ga", "2a", 0.4484, 0, 0.7114], ["Ga", "2a", 0.7026, 0, 0.8282], ["Ga", "2a", 0.7175, 0, 0.2117]], "relaxed_in": "r²SCAN", "starting_structure": "a calculated one from the Open Quantum Materials Database"}, "ground_state": {"method": "r²SCAN", "program": "dft", "energy_above_hull_meV_per_atom": 55, "magnetic_order": "none"}, "notes_on_the_results": {"notes": ["The plasma frequency is 4.91 eV along b, 4.27 at 8° from [101] and 3.68 at 25° from c, with a root mean square of 4.32. On their own k-mesh, these sums have 0.41 states per eV and atom at the Fermi level.", "The resistivity times λ is 13.7 × 10⁻¹⁶ Ω m² along b, 16.9 at 15° from the normal to the bc plane and 25.2 at 15° from c, with a harmonic mean of 17.4."]}, "run_times": {"this_property": ["r²SCAN single point with band energies, 8 runs (8 atoms, 288 k-points): from 15 s (bands at 148 k-points) to 34 s (bands at 1,264 k-points) on 16 vCPUs (AMD EPYC), summing to 3.4 min.", "BoltzTraP2, band interpolation and Boltzmann transport, 4 runs (8 atoms, 5 bands): from 7 s (148 irreducible k-points) to 37 s (2,527 irreducible k-points) on 4 vCPUs (AMD EPYC), summing to 62 s.", "Together these used 59 vCPU-minutes."]}}